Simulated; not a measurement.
{"material": "Nb₃Au₂ on AlSb(001)", "family": "metallic compounds on III–V and II–VI semiconductors", "design": {"semiconductor": "AlSb", "face": "(001)", "contact": "Nb3Au2"}, "name": "Nb₃Au₂ on AlSb(001)", "semiconductor": "AlSb", "semiconductor_face": "(001)", "contact": "Nb3Au2", "contact_structure": "relaxed from COD 1510447", "contact_space_group": "I4/mmm", "spin": "none, so any magnetic order is left out", "terminating_element": null, "segregated_element": null, "method": "Periodic cells of alternating semiconductor and contact, each with two interfaces and its own orientation of the contact, which takes the strain. The learned potential PET-MAD chose each cell's endings and arrangement. Our DFT code then relaxed all but the semiconductor's middle in r²SCAN (PAW, 480 eV). A barrier joins r²SCAN's Fermi level to the bulk's HSE06 band edges through the electrostatic potential in that middle, with spin–orbit coupling in the valence edge. It and the interface energy are means of the cell's two interfaces. The interface energy is against the bulk semiconductor and the strained contact, whose strain energy is the learned potential's, at the chemical potentials given, and against the pure element for any added atoms. A relaxation has settled once its forces are under 0.12 eV/Å and the next step promises under 0.03 eV, or once they are under 0.35 eV/Å and two steps have gained under 0.03 eV.", "check_against_measurements": {"summary": "This method failed its comparison with measurements on such contacts. Against 47 published barriers of cleanly laid contacts on III–V crystals, nearly all pure metals and two on an antimony-covered face, it was 0.30 eV off (root mean square), and 0.19 eV too low on average. The difference between two contacts on one crystal was 0.22 eV off, which is worse than the 0.17 eV of predicting none, though the difference between two semiconductors under one metal did beat that. These compounds, the ordered alloys and interface energies are unchecked. So these values are this method's, and aren't known to be a real contact's.", "properties": {}}, "notes": ["every interface is clean and at 0 K; the search lets the outer 3 to 4 Å of each crystal mix, which for a reactive metal can take up most or all of the contact, as that may be only 11 Å thick", "the search is short and can miss the lowest arrangement, and the barriers have no image lowering or band bending", "the k-mesh is shifted to leave out the zone's centre, so states at a band's very edge aren't sampled; a negative barrier means that the Fermi level lies in the band, and its size is rough", "VASP supplied the band edges' small steps from the k-mesh to the true extrema, and the spin–orbit shift"], "electron_barrier_eV": 1.02, "hole_barrier_eV": 0.55, "hse06_band_gap_eV": 1.57, "interface_energy_J_per_m2": 0.84, "values_are": "means over the cells", "cells_without_a_result": 0, "barrier_standard_error_eV": 0.1, "barrier_standard_error_is": "from the 0.14 eV by which such a contact's cells usually scatter", "chemical_potentials_against_the_elements_eV": {"Al": -0.27, "Sb": -0.27, "Nb": -0.16, "Au": -0.24}, "cells": [{"contact_face": "(001)", "contact_strains_percent": [1.6, 1.6], "area_angstrom2": 95.5, "formula": "Al46Au48Nb48Sb40", "electron_barrier_eV": 0.98, "hole_barrier_eV": 0.59, "interface_energy_J_per_m2": 0.87, "k_mesh": [4, 4, 1], "largest_force_eV_per_angstrom": 0.086, "relaxation_settled": true, "thickest_mixed_layer_angstrom": 0.0, "contact_atoms": 96, "contact_atoms_over_3.6_angstrom_from_the_semiconductors": 68, "structure_from_the_learned_potential": {"lattice_angstrom": [[4.37, 8.74, 0.0], [-8.74, 4.37, 0.0], [-3.947, 1.442, 44.073]], "species": ["Nb", "Nb", "Nb", "Nb", "Nb", "Nb", "Nb", "Nb", "Au", "Au", "Au", "Au", "Au", "Au", "Au", "Au", "Au", "Au", "Au", "Au", "Au", "Au", "Au", "Au", "Al", "Al", "Al", "Al", "Al", "Al", "Sb", "Sb", "Sb", "Sb", "Sb", "Al", "Al", "Al", "Al", "Al", "Sb", "Sb", "Sb", "Sb", "Sb", "Al", "Al", "Al", "Al", "Al", "Sb", "Sb", "Sb", "Sb", "Sb", "Al", "Al", "Al", "Al", "Al", "Sb", "Sb", "Sb", "Sb", "Sb", "Al", "Al", "Al", "Al", "Al", "Sb", "Sb", "Sb", "Sb", "Sb", "Al", "Al", "Al", "Al", "Al", "Sb", "Sb", "Sb", "Sb", "Sb", "Al", "Al", "Al", "Al", "Al", "Sb", "Sb", "Sb", "Sb", "Sb", "Al", "Al", "Al", "Al", "Al", "Sb", "Sb", "Sb", "Sb", "Sb", "Al", "Al", "Al", "Al", "Al", "Au", "Au", "Au", "Au", "Au", "Au", "Au", "Au", "Au", "Au", "Au", "Au", "Au", "Au", "Au", "Au", "Nb", "Nb", "Nb", "Nb", "Nb", "Nb", "Nb", "Nb", "Nb", "Nb", "Nb", "Nb", "Nb", "Nb", "Nb", "Nb", "Nb", "Nb", "Nb", "Nb", "Nb", "Nb", "Nb", "Nb", "Au", "Au", "Au", "Au", "Au", "Au", "Au", "Au", "Au", "Au", "Au", "Au", "Au", "Au", "Au", "Au", "Nb", "Nb", "Nb", "Nb", "Nb", "Nb", "Nb", "Nb", "Nb", "Nb", "Nb", "Nb", "Nb", "Nb", "Nb", "Nb"], "cartesian_positions_angstrom": [[-5.332, 6.115, -16.152], [-0.024, 0.713, -16.128], [-4.318, 3.021, -16.137], [-3.346, 10.584, -16.126], [-0.932, 3.973, -16.099], [-2.111, 7.353, -16.075], [1.068, 8.454, -16.066], [2.212, 5.095, -16.044], [-1.14, 9.67, -14.652], [-4.354, 8.317, -14.615], [-6.595, 3.999, -14.658], [1.278, 2.77, -14.624], [-3.012, 5.097, -14.597], [-2.187, 1.908, -14.58], [0.019, 6.193, -14.553], [3.199, 7.354, -14.544], [2.133, 4.938, -13.05], [-5.24, 6.026, -13.054], [0.992, 8.497, -13.019], [-2.023, 7.553, -13.027], [-0.762, 3.893, -12.933], [-4.317, 3.147, -12.906], [-0.083, 0.815, -12.909], [-3.536, 10.409, -12.927], [-6.779, 3.742, -12.098], [-2.953, 5.495, -12.032], [-1.132, 9.873, -12.03], [3.022, 7.012, -11.916], [-2.236, 2.028, -11.795], [-7.229, 6.892, -11.754], [2.165, 4.647, -10.193], [-2.137, 8.303, -10.173], [2.216, 8.724, -10.034], [-2.185, 4.112, -9.963], [-6.59, 4.873, -9.801], [-4.359, 8.726, -8.671], [-0.03, 8.612, -8.553], [0.049, 4.446, -8.538], [-4.376, 4.363, -8.419], [-0.019, 0.042, -8.387], [-4.391, 2.104, -6.992], [-4.35, 6.607, -6.972], [-4.365, 10.874, -6.997], [-0.006, 2.265, -6.934], [0.005, 6.54, -6.912], [2.185, 6.555, -5.408], [-2.185, 2.185, -5.408], [-2.185, 6.555, -5.408], [-2.185, 10.925, -5.408], [-6.555, 6.555, -5.408], [2.185, 8.74, -3.863], [-2.185, 4.37, -3.863], [-2.185, 8.74, -3.863], [-6.555, 4.37, -3.863], [2.185, 4.37, -3.863], [-4.37, 8.74, -2.318], [0.0, 0.0, -2.318], [0.0, 4.37, -2.318], [0.0, 8.74, -2.318], [-4.37, 4.37, -2.318], [-4.37, 10.925, -0.772], [0.0, 2.185, -0.772], [0.0, 6.555, -0.772], [-4.37, 2.185, -0.772], [-4.37, 6.555, -0.772], [-2.185, 6.555, 0.772], [-2.185, 10.925, 0.772], [-6.555, 6.555, 0.772], [2.185, 6.555, 0.772], [-2.185, 2.185, 0.772], [-2.185, 8.74, 2.318], [-6.555, 4.37, 2.318], [2.185, 4.37, 2.318], [2.185, 8.74, 2.318], [-2.185, 4.37, 2.318], [0.0, 4.37, 3.863], [0.0, 8.74, 3.863], [-4.37, 4.37, 3.863], [-4.37, 8.74, 3.863], [-4.37, 13.11, 3.863], [0.0, 6.555, 5.408], [-4.37, 2.185, 5.408], [-4.37, 6.555, 5.408], [-4.37, 10.925, 5.408], [0.0, 2.185, 5.408], [-6.559, 6.529, 6.924], [2.186, 6.598, 6.96], [-2.176, 2.164, 6.952], [-2.187, 6.534, 6.969], [-2.192, 10.941, 6.95], [2.171, 4.355, 8.422], [-2.232, 8.75, 8.486], [-6.589, 4.386, 8.52], [-2.144, 4.324, 8.524], [2.225, 8.764, 8.572], [-0.041, 8.817, 9.999], [-4.377, 4.303, 9.997], [-4.457, 8.771, 10.007], [0.079, 4.277, 10.048], [-8.703, 4.415, 10.186], [-4.1, 6.561, 11.458], [0.088, 6.558, 11.464], [-0.251, 10.932, 11.648], [-4.5, 10.888, 11.639], [0.111, 2.22, 11.786], [-2.32, 2.596, 12.895], [-1.916, 6.492, 13.21], [-2.5, 10.082, 13.284], [1.834, 7.348, 13.312], [-5.533, 5.767, 13.482], [-0.604, 8.614, 14.289], [-3.828, 7.865, 14.331], [1.149, 2.369, 14.355], [-2.976, 4.477, 14.352], [-1.64, 0.766, 14.392], [-5.82, 3.4, 14.386], [0.361, 5.336, 14.438], [-4.882, 10.771, 14.456], [-6.127, 8.661, 15.924], [-3.806, 2.099, 15.951], [1.51, 7.502, 15.949], [-2.631, 9.939, 15.947], [-8.172, 4.314, 15.941], [-1.766, 6.544, 15.973], [-5.035, 5.677, 15.978], [-0.898, 3.214, 15.979], [-4.962, 10.87, 17.405], [0.396, 5.368, 17.424], [-7.306, 6.576, 17.424], [-5.971, 3.33, 17.444], [-3.871, 7.752, 17.454], [-1.697, 0.959, 17.456], [-0.58, 8.701, 17.476], [-2.936, 4.414, 17.492], [-2.781, 9.85, 18.939], [-5.02, 5.508, 18.956], [-8.259, 4.346, 18.926], [1.564, 7.591, 18.936], [-6.109, 8.737, 18.922], [-0.673, 3.253, 18.944], [-3.894, 2.164, 18.949], [-1.73, 6.554, 18.953], [-3.91, 7.657, 20.458], [-6.093, 3.281, 20.454], [-4.996, 10.919, 20.439], [0.457, 5.447, 20.448], [-7.19, 6.554, 20.445], [-1.723, 1.071, 20.445], [-0.626, 8.729, 20.459], [-2.819, 4.366, 20.462], [-2.811, 9.831, 21.952], [-5.0, 5.466, 21.958], [-8.274, 4.364, 21.944], [1.551, 7.628, 21.948], [-6.093, 8.736, 21.946], [-0.633, 3.263, 21.95], [-3.909, 2.173, 21.952], [-1.725, 6.547, 21.958], [-3.903, 7.647, 23.476], [-6.089, 3.273, 23.466], [-4.999, 10.918, 23.454], [0.46, 5.446, 23.464], [-7.181, 6.551, 23.463], [-1.725, 1.074, 23.451], [-0.636, 8.726, 23.472], [-2.815, 4.359, 23.464], [-2.82, 9.832, 24.977], [-4.985, 5.462, 24.971], [-8.272, 4.363, 24.951], [1.546, 7.63, 24.958], [-6.082, 8.739, 24.968], [-0.631, 3.27, 24.959], [-3.914, 2.172, 24.96], [-1.727, 6.546, 24.982], [-6.096, 3.285, 26.484], [-3.892, 7.659, 26.515], [-7.124, 6.56, 26.472], [-1.738, 1.082, 26.443], [-5.012, 10.948, 26.465], [0.462, 5.451, 26.482], [-2.79, 4.348, 26.48], [-0.676, 8.736, 26.498]]}, "structure_relaxed_in_r2scan": {"lattice_angstrom": [[4.37, 8.74, 0.0], [-8.74, 4.37, 0.0], [-3.956, 1.442, 44.06]], "species": ["Nb", "Nb", "Nb", "Nb", "Nb", "Nb", "Nb", "Nb", "Au", "Au", "Au", "Au", "Au", "Au", "Au", "Au", "Au", "Au", "Au", "Au", "Au", "Au", "Au", "Au", "Al", "Al", "Al", "Al", "Al", "Al", "Sb", "Sb", "Sb", "Sb", "Sb", "Al", "Al", "Al", "Al", "Al", "Sb", "Sb", "Sb", "Sb", "Sb", "Al", "Al", "Al", "Al", "Al", "Sb", "Sb", "Sb", "Sb", "Sb", "Al", "Al", "Al", "Al", "Al", "Sb", "Sb", "Sb", "Sb", "Sb", "Al", "Al", "Al", "Al", "Al", "Sb", "Sb", "Sb", "Sb", "Sb", "Al", "Al", "Al", "Al", "Al", "Sb", "Sb", "Sb", "Sb", "Sb", "Al", "Al", "Al", "Al", "Al", "Sb", "Sb", "Sb", "Sb", "Sb", "Al", "Al", "Al", "Al", "Al", "Sb", "Sb", "Sb", "Sb", "Sb", "Al", "Al", "Al", "Al", "Al", "Au", "Au", "Au", "Au", "Au", "Au", "Au", "Au", "Au", "Au", "Au", "Au", "Au", "Au", "Au", "Au", "Nb", "Nb", "Nb", "Nb", "Nb", "Nb", "Nb", "Nb", "Nb", "Nb", "Nb", "Nb", "Nb", "Nb", "Nb", "Nb", "Nb", "Nb", "Nb", "Nb", "Nb", "Nb", "Nb", "Nb", "Au", "Au", "Au", "Au", "Au", "Au", "Au", "Au", "Au", "Au", "Au", "Au", "Au", "Au", "Au", "Au", "Nb", "Nb", "Nb", "Nb", "Nb", "Nb", "Nb", "Nb", "Nb", "Nb", "Nb", "Nb", "Nb", "Nb", "Nb", "Nb"], "cartesian_positions_angstrom": [[-5.349, 6.129, -16.137], [-0.013, 0.704, -16.105], [-4.324, 3.003, -16.136], [-3.299, 10.559, -16.107], [-0.965, 3.98, -16.091], [-2.114, 7.348, -16.09], [1.109, 8.426, -16.067], [2.223, 5.075, -16.065], [-1.107, 9.622, -14.619], [-4.35, 8.301, -14.595], [-6.597, 4.004, -14.62], [1.284, 2.783, -14.587], [-3.038, 5.12, -14.599], [-2.22, 1.896, -14.534], [0.039, 6.199, -14.564], [3.216, 7.308, -14.523], [2.133, 4.939, -13.039], [-5.225, 6.038, -13.018], [1.002, 8.433, -13.002], [-2.026, 7.528, -13.005], [-0.757, 3.95, -12.988], [-4.346, 3.176, -12.899], [-0.112, 0.795, -12.922], [-3.59, 10.277, -12.819], [-6.847, 3.647, -12.115], [-2.863, 5.409, -12.06], [-1.12, 9.851, -12.027], [3.005, 6.996, -11.882], [-2.25, 2.074, -11.791], [-7.27, 6.961, -11.81], [2.154, 4.676, -10.166], [-2.13, 8.261, -10.149], [2.206, 8.746, -10.043], [-2.185, 4.098, -9.917], [-6.573, 4.894, -9.88], [-4.352, 8.736, -8.68], [-0.032, 8.635, -8.538], [0.053, 4.456, -8.521], [-4.392, 4.374, -8.425], [-0.003, 0.065, -8.421], [-4.394, 2.121, -6.981], [-4.358, 6.616, -6.967], [-4.36, 10.892, -7.007], [-0.002, 2.264, -6.931], [0.006, 6.553, -6.901], [2.185, 6.555, -5.408], [-2.185, 2.185, -5.408], [-2.185, 6.555, -5.408], [-2.185, 10.925, -5.408], [-6.555, 6.555, -5.408], [2.185, 8.74, -3.863], [-2.185, 4.37, -3.863], [-2.185, 8.74, -3.863], [-6.555, 4.37, -3.863], [2.185, 4.37, -3.863], [-4.37, 8.74, -2.318], [0.0, 0.0, -2.318], [0.0, 4.37, -2.318], [0.0, 8.74, -2.318], [-4.37, 4.37, -2.318], [-4.37, 10.925, -0.772], [0.0, 2.185, -0.772], [0.0, 6.555, -0.772], [-4.37, 2.185, -0.772], [-4.37, 6.555, -0.772], [-2.185, 6.555, 0.772], [-2.185, 10.925, 0.772], [-6.555, 6.555, 0.772], [2.185, 6.555, 0.772], [-2.185, 2.185, 0.772], [-2.185, 8.74, 2.318], [-6.555, 4.37, 2.318], [2.185, 4.37, 2.318], [2.185, 8.74, 2.318], [-2.185, 4.37, 2.318], [0.0, 4.37, 3.863], [0.0, 8.74, 3.863], [-4.37, 4.37, 3.863], [-4.37, 8.74, 3.863], [-4.37, 13.11, 3.863], [0.0, 6.555, 5.408], [-4.37, 2.185, 5.408], [-4.37, 6.555, 5.408], [-4.37, 10.925, 5.408], [0.0, 2.185, 5.408], [-6.56, 6.534, 6.932], [2.184, 6.586, 6.968], [-2.174, 2.162, 6.95], [-2.187, 6.542, 6.965], [-2.192, 10.95, 6.952], [2.156, 4.349, 8.442], [-2.232, 8.76, 8.476], [-6.605, 4.391, 8.521], [-2.156, 4.328, 8.507], [2.223, 8.762, 8.557], [-0.042, 8.828, 9.996], [-4.383, 4.302, 9.989], [-4.449, 8.773, 10.01], [0.044, 4.278, 10.064], [-8.72, 4.421, 10.202], [-4.066, 6.55, 11.427], [0.067, 6.576, 11.462], [-0.233, 10.949, 11.651], [-4.51, 10.882, 11.625], [0.079, 2.22, 11.805], [-2.329, 2.591, 13.024], [-1.93, 6.507, 13.221], [-2.502, 10.104, 13.29], [1.809, 7.276, 13.334], [-5.472, 5.806, 13.494], [-0.592, 8.621, 14.323], [-3.868, 7.883, 14.37], [1.187, 2.363, 14.338], [-3.04, 4.516, 14.372], [-1.576, 0.703, 14.388], [-5.789, 3.402, 14.369], [0.385, 5.276, 14.437], [-4.857, 10.795, 14.447], [-6.124, 8.688, 15.929], [-3.769, 2.093, 15.896], [1.52, 7.492, 15.94], [-2.642, 9.965, 15.937], [-8.134, 4.324, 15.935], [-1.744, 6.535, 15.937], [-5.092, 5.658, 15.991], [-0.872, 3.205, 15.933], [-4.948, 10.888, 17.404], [0.406, 5.388, 17.423], [-7.313, 6.596, 17.435], [-5.965, 3.292, 17.445], [-3.893, 7.711, 17.44], [-1.677, 0.984, 17.451], [-0.579, 8.711, 17.452], [-2.915, 4.406, 17.467], [-2.797, 9.831, 18.933], [-5.016, 5.48, 18.958], [-8.267, 4.352, 18.943], [1.571, 7.604, 18.928], [-6.1, 8.74, 18.941], [-0.653, 3.263, 18.943], [-3.896, 2.168, 18.947], [-1.732, 6.555, 18.941], [-3.908, 7.641, 20.467], [-6.104, 3.264, 20.464], [-4.994, 10.916, 20.457], [0.47, 5.454, 20.455], [-7.179, 6.553, 20.463], [-1.724, 1.092, 20.459], [-0.622, 8.729, 20.453], [-2.812, 4.36, 20.459], [-2.805, 9.82, 21.951], [-5.006, 5.452, 21.954], [-8.279, 4.365, 21.95], [1.564, 7.64, 21.943], [-6.09, 8.732, 21.953], [-0.628, 3.272, 21.95], [-3.914, 2.177, 21.954], [-1.718, 6.55, 21.947], [-3.902, 7.638, 23.463], [-6.096, 3.269, 23.468], [-4.991, 10.914, 23.454], [0.468, 5.458, 23.456], [-7.184, 6.548, 23.464], [-1.725, 1.088, 23.453], [-0.626, 8.728, 23.472], [-2.816, 4.363, 23.46], [-2.812, 9.816, 24.966], [-4.996, 5.454, 24.959], [-8.279, 4.36, 24.936], [1.57, 7.635, 24.942], [-6.083, 8.731, 24.945], [-0.638, 3.284, 24.946], [-3.912, 2.176, 24.959], [-1.72, 6.547, 24.953], [-6.093, 3.277, 26.488], [-3.897, 7.643, 26.482], [-7.156, 6.563, 26.46], [-1.735, 1.082, 26.451], [-5.006, 10.929, 26.462], [0.468, 5.453, 26.463], [-2.805, 4.346, 26.477], [-0.654, 8.716, 26.493]]}}, {"contact_face": "(001)", "contact_strains_percent": [-4.2, -4.3], "area_angstrom2": 95.5, "formula": "Al48Au54Nb54Sb40", "electron_barrier_eV": 1.05, "hole_barrier_eV": 0.52, "interface_energy_J_per_m2": 0.8, "k_mesh": [4, 4, 1], "largest_force_eV_per_angstrom": 0.022, "relaxation_settled": true, "thickest_mixed_layer_angstrom": 0.4, "contact_atoms": 108, "contact_atoms_over_3.6_angstrom_from_the_semiconductors": 78, "structure_from_the_learned_potential": {"lattice_angstrom": [[4.37, 8.74, 0.0], [-8.74, 4.37, 0.0], [3.084, 2.865, 46.297]], "species": ["Nb", "Nb", "Nb", "Nb", "Nb", "Nb", "Nb", "Nb", "Nb", "Au", "Au", "Au", "Au", "Au", "Au", "Au", "Au", "Au", "Au", "Au", "Au", "Au", "Au", "Au", "Au", "Au", "Al", "Al", "Au", "Al", "Al", "Al", "Al", "Al", "Sb", "Sb", "Sb", "Sb", "Sb", "Al", "Al", "Al", "Al", "Al", "Sb", "Sb", "Sb", "Sb", "Sb", "Al", "Al", "Al", "Al", "Al", "Sb", "Sb", "Sb", "Sb", "Sb", "Al", "Al", "Al", "Al", "Al", "Sb", "Sb", "Sb", "Sb", "Sb", "Al", "Al", "Al", "Al", "Al", "Sb", "Sb", "Sb", "Sb", "Sb", "Al", "Al", "Al", "Al", "Al", "Sb", "Sb", "Sb", "Sb", "Sb", "Al", "Al", "Al", "Al", "Al", "Sb", "Sb", "Sb", "Sb", "Sb", "Al", "Al", "Al", "Al", "Al", "Sb", "Sb", "Sb", "Sb", "Sb", "Al", "Al", "Al", "Al", "Al", "Au", "Al", "Au", "Au", "Au", "Au", "Au", "Au", "Au", "Au", "Au", "Au", "Au", "Au", "Au", "Au", "Au", "Au", "Au", "Nb", "Nb", "Nb", "Nb", "Nb", "Nb", "Nb", "Nb", "Nb", "Nb", "Nb", "Nb", "Nb", "Nb", "Nb", "Nb", "Nb", "Nb", "Nb", "Nb", "Nb", "Nb", "Nb", "Nb", "Nb", "Nb", "Nb", "Au", "Au", "Au", "Au", "Au", "Au", "Au", "Au", "Au", "Au", "Au", "Au", "Au", "Au", "Au", "Au", "Au", "Au", "Nb", "Nb", "Nb", "Nb", "Nb", "Nb", "Nb", "Nb", "Nb", "Nb", "Nb", "Nb", "Nb", "Nb", "Nb", "Nb", "Nb", "Nb"], "cartesian_positions_angstrom": [[2.017, 5.866, -16.901], [-2.366, 11.797, -16.846], [-0.83, 7.414, -16.827], [0.613, 2.982, -16.845], [0.546, 10.303, -16.788], [3.55, 8.861, -16.829], [-2.402, 4.436, -16.786], [-3.837, 8.782, -16.796], [-5.221, 5.97, -16.778], [-4.56, 10.992, -15.277], [-1.594, 2.281, -15.236], [-0.141, 5.169, -15.227], [-2.946, 6.628, -15.185], [1.39, 8.024, -15.197], [-1.658, 9.649, -15.181], [-7.309, 5.244, -15.1], [-4.685, 3.738, -15.089], [-6.093, 8.152, -15.063], [3.573, 8.956, -13.421], [-3.738, 8.686, -13.354], [0.628, 10.271, -13.363], [-2.482, 4.271, -13.341], [-0.8, 7.642, -13.281], [-4.879, 6.006, -13.172], [0.337, 2.841, -13.094], [-6.576, 3.716, -12.761], [-4.342, 11.053, -12.729], [-0.179, 5.306, -12.642], [2.357, 5.122, -12.479], [1.634, 7.602, -12.402], [-1.681, 10.043, -12.314], [-2.738, 6.618, -11.838], [-1.84, 2.169, -11.762], [-6.608, 6.552, -11.455], [-2.153, 4.412, -10.176], [-2.21, 8.665, -10.049], [2.126, 8.828, -10.048], [-6.571, 4.264, -10.058], [-6.511, 8.7, -9.869], [-4.351, 4.362, -8.575], [4.336, 8.698, -8.553], [-0.035, 8.75, -8.503], [-0.03, 4.398, -8.497], [-4.314, 8.789, -8.436], [-4.371, 2.206, -6.971], [-4.355, 6.541, -6.976], [-4.368, 10.959, -6.918], [-0.012, 2.166, -6.991], [-0.0, 6.574, -6.948], [2.185, 6.555, -5.408], [-2.185, 2.185, -5.408], [-2.185, 6.555, -5.408], [-2.185, 10.925, -5.408], [-6.555, 6.555, -5.408], [2.185, 8.74, -3.863], [-2.185, 4.37, -3.863], [-2.185, 8.74, -3.863], [-6.555, 4.37, -3.863], [2.185, 4.37, -3.863], [-4.37, 8.74, -2.318], [0.0, 0.0, -2.318], [0.0, 4.37, -2.318], [0.0, 8.74, -2.318], [-4.37, 4.37, -2.318], [-4.37, 10.925, -0.772], [0.0, 2.185, -0.772], [0.0, 6.555, -0.772], [-4.37, 2.185, -0.772], [-4.37, 6.555, -0.772], [-2.185, 6.555, 0.772], [-2.185, 10.925, 0.772], [-6.555, 6.555, 0.772], [2.185, 6.555, 0.772], [-2.185, 2.185, 0.772], [-2.185, 8.74, 2.318], [-6.555, 4.37, 2.318], [2.185, 4.37, 2.318], [2.185, 8.74, 2.318], [-2.185, 4.37, 2.318], [0.0, 4.37, 3.863], [0.0, 8.74, 3.863], [-4.37, 4.37, 3.863], [-4.37, 8.74, 3.863], [-4.37, 13.11, 3.863], [0.0, 6.555, 5.408], [-4.37, 2.185, 5.408], [-4.37, 6.555, 5.408], [-4.37, 10.925, 5.408], [0.0, 2.185, 5.408], [-6.566, 6.606, 6.969], [2.184, 6.562, 6.974], [-2.182, 2.142, 6.985], [-2.182, 6.536, 6.915], [-2.187, 10.933, 6.924], [-2.154, 8.725, 8.418], [-2.142, 4.38, 8.472], [-6.585, 4.375, 8.453], [2.148, 4.41, 8.58], [2.191, 8.701, 8.6], [-4.371, 4.383, 9.917], [-4.296, 8.749, 9.972], [-0.077, 8.621, 10.082], [-4.304, 13.081, 10.119], [-0.066, 4.45, 10.167], [-4.254, 2.173, 11.373], [-4.535, 6.564, 11.441], [-0.02, 2.201, 11.636], [-4.236, 10.836, 11.641], [-0.238, 6.575, 11.82], [2.176, 6.595, 12.934], [-2.251, 1.797, 13.182], [-6.568, 7.047, 13.228], [-3.462, 5.948, 13.772], [-5.004, 2.9, 13.795], [-2.602, 9.928, 13.834], [-3.535, 12.195, 14.198], [-1.132, 6.51, 14.5], [2.778, 8.417, 14.511], [1.502, 4.835, 14.542], [-5.953, 5.05, 14.727], [-4.564, 8.085, 14.709], [-0.06, 2.293, 14.696], [0.074, 9.31, 14.707], [-2.733, 3.732, 14.766], [-5.041, 10.439, 16.3], [-2.206, 8.784, 16.359], [-3.615, 5.926, 16.452], [0.856, 7.189, 16.435], [-5.088, 2.872, 16.509], [-0.612, 4.469, 16.525], [-8.082, 4.374, 16.579], [-6.599, 7.238, 16.551], [-2.179, 1.513, 16.591], [-4.377, 8.153, 18.051], [-0.003, 9.406, 18.091], [-1.409, 6.641, 18.058], [-2.929, 10.916, 18.136], [-5.789, 5.087, 18.123], [-0.013, 2.251, 18.168], [1.594, 5.147, 18.155], [-2.896, 3.742, 18.136], [2.9, 8.019, 18.221], [-5.082, 2.934, 19.709], [-2.186, 1.508, 19.746], [-7.996, 4.415, 19.749], [-2.172, 8.775, 19.718], [0.744, 7.314, 19.766], [-5.066, 10.238, 19.809], [-3.624, 5.896, 19.68], [-0.697, 4.43, 19.714], [-6.524, 7.321, 19.729], [-2.904, 3.693, 21.319], [0.021, 2.235, 21.362], [-5.802, 5.14, 21.336], [0.016, 9.524, 21.356], [2.934, 8.077, 21.399], [-2.874, 10.972, 21.369], [-1.452, 6.592, 21.322], [1.473, 5.119, 21.379], [-4.347, 8.033, 21.355], [-5.06, 2.966, 22.962], [-2.177, 1.531, 22.957], [-7.976, 4.42, 22.967], [-2.16, 8.767, 22.951], [0.722, 7.32, 22.94], [-5.071, 10.23, 22.962], [-3.614, 5.858, 22.949], [-0.735, 4.421, 22.943], [-6.526, 7.311, 22.966], [-2.887, 3.696, 24.666], [0.008, 2.239, 24.633], [-5.79, 5.14, 24.652], [0.032, 9.5, 24.642], [2.912, 8.062, 24.624], [-2.885, 10.962, 24.634], [-1.437, 6.589, 24.662], [1.459, 5.146, 24.626], [-4.34, 8.042, 24.647], [-5.065, 2.945, 26.244], [-2.161, 1.504, 26.263], [-7.999, 4.419, 26.221], [-2.149, 8.787, 26.244], [0.75, 7.322, 26.268], [-5.091, 10.241, 26.222], [-3.619, 5.87, 26.271], [-0.703, 4.409, 26.27], [-6.551, 7.335, 26.233], [-2.887, 10.959, 27.827], [0.031, 9.512, 27.885], [2.921, 8.049, 27.86], [-4.342, 8.072, 27.843], [-1.444, 6.609, 27.892], [1.47, 5.146, 27.876], [-5.813, 5.138, 27.835], [-2.905, 3.692, 27.892], [0.03, 2.243, 27.873]]}, "structure_relaxed_in_r2scan": {"lattice_angstrom": [[4.37, 8.74, 0.0], [-8.74, 4.37, 0.0], [3.044, 2.952, 46.042]], "species": ["Nb", "Nb", "Nb", "Nb", "Nb", "Nb", "Nb", "Nb", "Nb", "Au", "Au", "Au", "Au", "Au", "Au", "Au", "Au", "Au", "Au", "Au", "Au", "Au", "Au", "Au", "Au", "Au", "Al", "Al", "Au", "Al", "Al", "Al", "Al", "Al", "Sb", "Sb", "Sb", "Sb", "Sb", "Al", "Al", "Al", "Al", "Al", "Sb", "Sb", "Sb", "Sb", "Sb", "Al", "Al", "Al", "Al", "Al", "Sb", "Sb", "Sb", "Sb", "Sb", "Al", "Al", "Al", "Al", "Al", "Sb", "Sb", "Sb", "Sb", "Sb", "Al", "Al", "Al", "Al", "Al", "Sb", "Sb", "Sb", "Sb", "Sb", "Al", "Al", "Al", "Al", "Al", "Sb", "Sb", "Sb", "Sb", "Sb", "Al", "Al", "Al", "Al", "Al", "Sb", "Sb", "Sb", "Sb", "Sb", "Al", "Al", "Al", "Al", "Al", "Sb", "Sb", "Sb", "Sb", "Sb", "Al", "Al", "Al", "Al", "Al", "Au", "Al", "Au", "Au", "Au", "Au", "Au", "Au", "Au", "Au", "Au", "Au", "Au", "Au", "Au", "Au", "Au", "Au", "Au", "Nb", "Nb", "Nb", "Nb", "Nb", "Nb", "Nb", "Nb", "Nb", "Nb", "Nb", "Nb", "Nb", "Nb", "Nb", "Nb", "Nb", "Nb", "Nb", "Nb", "Nb", "Nb", "Nb", "Nb", "Nb", "Nb", "Nb", "Au", "Au", "Au", "Au", "Au", "Au", "Au", "Au", "Au", "Au", "Au", "Au", "Au", "Au", "Au", "Au", "Au", "Au", "Nb", "Nb", "Nb", "Nb", "Nb", "Nb", "Nb", "Nb", "Nb", "Nb", "Nb", "Nb", "Nb", "Nb", "Nb", "Nb", "Nb", "Nb"], "cartesian_positions_angstrom": [[2.023, 5.837, -16.815], [-2.365, 11.706, -16.781], [-0.84, 7.322, -16.786], [0.595, 2.929, -16.776], [0.567, 10.246, -16.76], [3.535, 8.786, -16.754], [-2.349, 4.394, -16.732], [-3.805, 8.753, -16.748], [-5.232, 5.892, -16.733], [-4.543, 10.928, -15.166], [-1.61, 2.225, -15.136], [-0.115, 5.11, -15.107], [-2.966, 6.574, -15.121], [1.335, 7.984, -15.114], [-1.591, 9.547, -15.105], [-7.31, 5.179, -15.051], [-4.697, 3.689, -15.04], [-6.074, 8.078, -15.038], [3.568, 8.868, -13.457], [-3.749, 8.663, -13.397], [0.627, 10.24, -13.294], [-2.524, 4.282, -13.398], [-0.786, 7.523, -13.246], [-4.898, 6.015, -13.103], [0.402, 2.76, -13.098], [-6.508, 3.681, -12.714], [-4.311, 11.02, -12.633], [-0.205, 5.18, -12.508], [2.362, 5.041, -12.497], [1.634, 7.508, -12.411], [-1.698, 9.958, -12.315], [-2.746, 6.603, -11.813], [-1.756, 2.203, -11.81], [-6.615, 6.547, -11.381], [-2.164, 4.379, -10.17], [-2.207, 8.633, -10.024], [2.138, 8.832, -10.109], [-6.574, 4.251, -10.031], [-6.499, 8.714, -9.848], [-4.354, 4.357, -8.551], [4.316, 8.704, -8.549], [-0.012, 8.747, -8.507], [-0.032, 4.407, -8.494], [-4.297, 8.804, -8.408], [-4.369, 2.194, -6.962], [-4.361, 6.542, -6.965], [-4.371, 10.973, -6.906], [-0.012, 2.172, -6.987], [0.001, 6.576, -6.942], [2.185, 6.555, -5.408], [-2.185, 2.185, -5.408], [-2.185, 6.555, -5.408], [-2.185, 10.925, -5.408], [-6.555, 6.555, -5.408], [2.185, 8.74, -3.863], [-2.185, 4.37, -3.863], [-2.185, 8.74, -3.863], [-6.555, 4.37, -3.863], [2.185, 4.37, -3.863], [-4.37, 8.74, -2.318], [0.0, 0.0, -2.318], [0.0, 4.37, -2.318], [0.0, 8.74, -2.318], [-4.37, 4.37, -2.318], [-4.37, 10.925, -0.772], [0.0, 2.185, -0.772], [0.0, 6.555, -0.772], [-4.37, 2.185, -0.772], [-4.37, 6.555, -0.772], [-2.185, 6.555, 0.772], [-2.185, 10.925, 0.772], [-6.555, 6.555, 0.772], [2.185, 6.555, 0.772], [-2.185, 2.185, 0.772], [-2.185, 8.74, 2.318], [-6.555, 4.37, 2.318], [2.185, 4.37, 2.318], [2.185, 8.74, 2.318], [-2.185, 4.37, 2.318], [0.0, 4.37, 3.863], [0.0, 8.74, 3.863], [-4.37, 4.37, 3.863], [-4.37, 8.74, 3.863], [-4.37, 13.11, 3.863], [0.0, 6.555, 5.408], [-4.37, 2.185, 5.408], [-4.37, 6.555, 5.408], [-4.37, 10.925, 5.408], [0.0, 2.185, 5.408], [-6.561, 6.588, 6.971], [2.186, 6.555, 6.976], [-2.179, 2.14, 6.994], [-2.178, 6.522, 6.914], [-2.182, 10.919, 6.925], [-2.119, 8.707, 8.414], [-2.142, 4.374, 8.481], [-6.564, 4.357, 8.457], [2.144, 4.397, 8.563], [2.218, 8.692, 8.602], [-4.361, 4.362, 9.946], [-4.281, 8.719, 9.922], [-0.041, 8.599, 10.094], [-4.268, 13.068, 10.139], [-0.062, 4.438, 10.178], [-4.256, 2.141, 11.426], [-4.574, 6.574, 11.425], [-0.027, 2.194, 11.646], [-4.173, 10.782, 11.603], [-0.171, 6.558, 11.839], [2.278, 6.556, 12.946], [-2.222, 1.736, 13.204], [-6.587, 7.083, 13.225], [-3.563, 5.983, 13.765], [-4.986, 2.967, 13.831], [-2.606, 9.912, 13.816], [-3.614, 12.145, 14.23], [-1.183, 6.561, 14.445], [2.717, 8.384, 14.541], [1.469, 4.853, 14.552], [-6.055, 5.066, 14.691], [-4.588, 8.146, 14.75], [-0.056, 2.309, 14.752], [0.007, 9.358, 14.795], [-2.64, 3.803, 14.616], [-5.074, 10.469, 16.309], [-2.28, 8.821, 16.375], [-3.663, 5.911, 16.414], [0.763, 7.212, 16.418], [-5.122, 2.969, 16.468], [-0.673, 4.524, 16.49], [-8.107, 4.421, 16.568], [-6.615, 7.25, 16.522], [-2.229, 1.583, 16.508], [-4.411, 8.125, 18.068], [-0.032, 9.478, 18.062], [-1.468, 6.652, 18.06], [-2.956, 10.982, 18.123], [-5.841, 5.136, 18.146], [-0.06, 2.289, 18.142], [1.513, 5.174, 18.128], [-2.949, 3.766, 18.123], [2.845, 8.078, 18.167], [-5.123, 2.972, 19.662], [-2.228, 1.538, 19.673], [-8.047, 4.447, 19.702], [-2.211, 8.808, 19.627], [0.705, 7.346, 19.662], [-5.116, 10.272, 19.694], [-3.667, 5.911, 19.644], [-0.744, 4.449, 19.658], [-6.576, 7.351, 19.679], [-2.941, 3.721, 21.219], [-0.024, 2.264, 21.245], [-5.847, 5.173, 21.253], [-0.032, 9.533, 21.21], [2.889, 8.088, 21.253], [-2.934, 10.988, 21.236], [-1.478, 6.63, 21.201], [1.441, 5.161, 21.24], [-4.383, 8.078, 21.222], [-5.111, 2.975, 22.843], [-2.217, 1.535, 22.842], [-8.031, 4.439, 22.861], [-2.199, 8.797, 22.844], [0.697, 7.35, 22.844], [-5.116, 10.259, 22.859], [-3.648, 5.9, 22.843], [-0.757, 4.454, 22.841], [-6.57, 7.358, 22.857], [-2.931, 3.717, 24.552], [-0.025, 2.264, 24.542], [-5.831, 5.167, 24.542], [-0.012, 9.533, 24.551], [2.884, 8.081, 24.547], [-2.925, 10.986, 24.542], [-1.474, 6.62, 24.567], [1.426, 5.172, 24.554], [-4.38, 8.074, 24.554], [-5.111, 2.972, 26.164], [-2.2, 1.529, 26.159], [-8.025, 4.434, 26.144], [-2.191, 8.809, 26.173], [0.708, 7.354, 26.182], [-5.118, 10.262, 26.158], [-3.659, 5.895, 26.175], [-0.747, 4.438, 26.184], [-6.576, 7.357, 26.153], [-2.927, 10.989, 27.716], [-0.004, 9.534, 27.745], [2.895, 8.076, 27.715], [-4.382, 8.088, 27.728], [-1.478, 6.629, 27.756], [1.44, 5.171, 27.743], [-5.847, 5.165, 27.703], [-2.935, 3.714, 27.74], [-0.006, 2.26, 27.723]]}}], "notes_on_the_results": {"notes": ["the chemical potentials given are in the middle of the range that the two crystals allow; the search could add or remove atoms at those, as if from a reservoir, and the interface energy includes what that gained; had the two crystals been their only source, with pure elements left over, the same cells would give about 1.3 J/m², or less if those elements reacted in turn"]}, "run_times": ["structure search with the learned potential PET-MAD, 2 runs (182 to 196 atoms): 1,008 to 1,064 s each on 16 vCPUs (AMD EPYC).", "r²SCAN relaxation in our DFT code (182 atoms): 269 s on 16 vCPUs (AMD EPYC).", "r²SCAN single point in our DFT code (182 atoms): 1,614 s on 60 vCPUs (Intel Xeon).", "r²SCAN relaxation in our DFT code (196 atoms): 623 s on 60 vCPUs (AMD EPYC).", "r²SCAN single point in our DFT code (196 atoms): 377 s on 60 vCPUs (AMD EPYC)."]}